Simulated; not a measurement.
{"formula": "ThRh4B4", "space_group": "P4_2/nmc", "property": "surface energy and work function", "of": {"face": "(1 0 0)", "terminations": ["B, with 2 Rh at 0.44 Å beneath it as cut", "ThRh2B2, with B at 0.90 Å beneath it as cut"]}, "method": {"name": "r²SCAN on a slab", "program": "dft", "known_error": "In our r²SCAN tests, work functions were 0.2 eV too low on average and up to 0.7 (37 faces of 16 crystals), and five elements' mean surface energies within 21% of measurement; compounds' are untested."}, "notes": ["The surface stress is rough: in our test on one face of a metal, it went from 0.8 to 1.9 N/m with the mesh and the thickness.", "The slab's two sides differ, so its energy and stress are their means, and any pair of numbers is in the order of the terminations.", "The slab is bare and stoichiometric. A learned potential (PET-OMat) chose its cut and starting positions, from which r²SCAN relaxed it, with its middle held. A reconstruction may have been missed, and no other thickness was tried.", "The values leave out spin–orbit coupling."], "values": {"mean_surface_energy_J_per_m2": 2.24, "work_function_eV": [4.79, 3.31], "mean_tensile_surface_stress_averaged_over_directions_N_per_m": 1.5, "outer_atoms_move_out_from_slab_middle_A": [{"B": -0.27}, {"Th": -0.13, "Rh": -0.34, "B": -0.1}]}, "structure": {"origin_choice": 2, "cell": {"a": 5.362, "c": 7.549}, "sites": [["Th", "2a", 0.75, 0.25, 0.75], ["Rh", "8g", 0.25, 0.0008, 0.6054], ["B", "8g", 0.25, 0.0827, 0.9028]], "relaxed_in": "r²SCAN", "starting_structure": "a calculated one from the Materials Project", "slab": {"atoms": 36, "thickness_A": 10.7, "surface_cell": {"a": 5.36, "b": 7.55, "gamma": 90.0}}}, "ground_state": {"method": "r²SCAN", "program": "dft", "energy_above_hull_meV_per_atom": 46, "magnetic_order": "none"}, "notes_on_the_results": {"notes": ["The cut breaks 19.8 Rh–B (2.22 to 2.23 Å), 17.3 Th–B (3.05 to 3.17 Å), 17.3 Th–Rh (3.00 to 3.19 Å), 14.8 Rh–Rh (2.67 to 3.12 Å) and 2.5 B–B (1.79 Å) bonds per nm², for the two new faces together.", "Another cut of this face gives 2.2 J/m²."]}, "run_times": {"this_property": ["The learned potential PET-OMat, first guess at the structure, which DFT may not use (18 atoms): 11 s on 4 vCPUs (AMD EPYC).", "The learned potential PET-OMat, screening and relaxations of candidate slabs, 4 runs: from 78 s (at most 112 atoms, 1 face) to 5.0 min (at most 112 atoms, 12 faces) on 16 vCPUs (AMD EPYC), summing to 12 min.", "r²SCAN relaxation in a fixed cell, 6 runs (cell with vacuum): from 63 s (36 atoms, 49 k-points, 7 steps) to 2.8 min (72 atoms, 25 k-points, 6 steps) on 16 vCPUs (Intel Xeon), summing to 12 min.", "r²SCAN single point, 11 runs: from 19 s (36 atoms, 576 k-points) to 2.5 min (72 atoms, 44 k-points, cell with vacuum) on 16 vCPUs, summing to 11 min.", "Together these used 9.5 vCPU-hours.", "These runs were for 6 cuts of its faces together."]}}